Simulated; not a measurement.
{"formula": "PdIn3Sn", "space_group": "C2/m", "property": "Mössbauer parameters", "of": {"nucleus": "119Sn"}, "method": {"name": "r²SCAN", "program": "dft", "known_error": "In our tests its isomer shifts missed 27 measured ones by 0.12 mm/s on average, and its splittings were typically a quarter off, and too large for tin(II)."}, "notes": ["The parameters are for atoms at rest. Velocities are for the γ ray of 23.87 keV. The splitting has the sign of eQVzz, for the excited level's tabulated quadrupole moment Q of −132 mb (Stone, IAEA, INDC(NDS)-0833, 2021).", "The isomer shift is against CaSnO₃ or SnO₂, from the density at the nucleus by a straight line that is fitted to the measured shifts of 27 sites. How well it ranks similar crystals hasn't been tested.", "Spin–orbit coupling is left out, which can move the gradients at and beside In and Sn. In our tests it moved some heavy elements' by next to nothing, and Bi's in Bi₂Se₃ by over half.", "The remaining notes are on the crystal's structure and ground state.", "r²SCAN puts grey tin, the reference for Sn, about 0.1 eV per atom too far below white tin, the metal (against the real difference in Mehl et al., arXiv:2010.07168). So a metal's formation energy can be about 0.1 eV too high for each Sn atom, as our fit to measured intermetallics also finds, with a wide scatter. That changes its energy above the hull only where elemental Sn is a competing phase."], "values": {"sites": {"Sn": {"isomer_shift_mm_per_s": 2.49, "quadrupole_splitting_mm_per_s": 0.41, "Vzz_1e21_V_per_m2": -4.51, "asymmetry": 0.77, "Vzz_axis": "towards a neighbouring Pd"}}}, "structure": {"cell": {"a": 11.084, "b": 8.707, "c": 6.611, "beta": 130.28}, "sites": [["Pd", "4i", 0.2423, 0, 0.1182], ["In", "4i", 0.4506, 0, 0.6727], ["In", "8j", 0.2224, 0.3024, 0.1945], ["Sn", "4i", 0.0721, 0, 0.3046]], "relaxed_in": "r²SCAN", "starting_structure": "a calculated one from the Alexandria database"}, "ground_state": {"method": "r²SCAN", "program": "dft", "energy_above_hull_meV_per_atom": 113, "magnetic_order": "none"}, "notes_on_the_results": {"notes": ["At Sn, a coarser mesh of k-points changes the quadrupole splitting by 0.02 mm/s.", "By Löwdin's projections, Sn's valence shell holds 1.51 s and 2.39 p electrons, of which the p orbital along the axis of Vzz holds 0.80 electrons, and the two across it 0.79 each on average. These counts move charge from anions to cations, so they compare only between sites with like neighbours, and to about 0.03 electron. In our tests an imbalance of under 0.2 electron followed the gradient poorly. In a few test crystals an s electron was worth about +3.6 mm/s of shift, and a p electron −0.4."]}, "run_times": {"this_property": ["r²SCAN single point with electric field gradients, 2 runs (10 atoms): 24 s (768 k-points) and 54 s (1,600 k-points) on 16 vCPUs (Intel Xeon).", "r²SCAN single point (10 atoms, 360 k-points): 25 s on 16 vCPUs (Intel Xeon).", "Together these used 27 vCPU-minutes."]}}